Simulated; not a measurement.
{"film": "hydrogenated amorphous silicon carbide (SiC:H) with 42% H", "gas": "CO₂", "method": "Plane-wave PAW DFT in VASP 6.6.1, at Γ, in fixed periodic cells with one neutral molecule or atom of the gas. The learned potential PET-MAD-S 1.6, with D3, proposed the sites and paths, and chose the optimiser's steps. Any structure here was then relaxed on r²SCAN+rVV10's own forces, with a cutoff of 400 eV and VASP's standard PAW datasets for most non-metals. Those settings also gave the vibrations, and leave multiple bonds such as N₂'s about 1% too long. Energies are single points at those structures, with more accurate datasets and a cutoff of 600 eV, in r²SCAN+rVV10, rev-vdW-DF2, PBE0-D3(BJ) and r²SCAN. The last lacks long-range dispersion, and any of them may prefer another site or path than the first's. Spin is assumed to be absent. Energies have no zero-point or thermal term, unless they say so.", "cells": "The film is modelled by 5 periodic cells, with no surface, which were chosen from 12 for a low energy and a wide gap. Each was built from chosen groups, with no dangling bond, by Wooten, Winer and Weaire's bond switching on our own rough springs, at a chosen 1.95 g/cm³, so its chemistry is assumed, and a deposited film has more defects. The learned potential PET-MAD-S 1.6 then relaxed each, with or without a brief anneal, and kept whichever of 70 or more local disturbances lowered it, and r²SCAN+rVV10 relaxed it to zero stress. This case tried 5 of them, with their atoms relaxed again in VASP.", "check_against_measurements": "This case has no verdict of its own. r²SCAN+rVV10's medians, with zero-point energy, were compared with measurements by marks that were set beforehand. Plain, melt-quenched amorphous SiO₂ passes, against silica glass. For He, Ne, H₂, O₂, Ar and N₂ the barriers to diffusion are off by 0.11 eV (14%) on average, and the permeabilities, at 200 to 1,000 °C, by a factor of 5. With Kr too, the permeabilities' activation energies are off by 0.16 eV (19%). Ar's barriers are too high, and O₂'s and N₂'s too low. SiO₂ of ordinary density that was built by bond switching is too open: its permeabilities are about 30 times too high, and their activation energies just miss their mark of 25%. A looser set of four barriers to diffusion, whose real films may differ from these cells, is off by 44%, and misses its mark of 35%. He's in amorphous ZrSiO₄ is within 1%, and water's is too low by under 10% in SiO₂ and by about a quarter in porous SiCOH, but H₂'s in hydrogenated carbon is six times too high. Against membranes that probably have pores or defects, with no mark, the activation energies of He and H₂ in SiC:H are six to eight times too high, and in the most methylated SiCOH, He's is about 20% too high and CO₂'s a third of the measured one. So a deposited film may pass a gas far more easily than these cells do.", "known_errors": "These are of the barrier to permeation in r²SCAN+rVV10, with percentages of the values' mean size. A case's cells scatter by 0.42 eV (37%) on average, as a standard deviation, so a median of five is itself rough. In cells of 22 films, nearly all of light elements, eight k-points or single points in a second code (our DFT code) each moved it by under 0.01 eV (under 1%) on average. Relaxing at the final settings moved it by 0.02 eV (1%), mostly through one cell that fell by a fifth. In the learned potential, eight copies of the cell with one molecule lowered it by 0.04 eV (3%) on average, and by up to 0.12 eV, in the 20 that converged. A harder search from another seed gave the same value, to 0.03 eV, in 24 of 28 cells, a lower one in two, a higher one in one, and no path in one. ", "film_alone": {"atoms_in_a_cell": {"Si": 40, "C": 44, "H": 60}, "density_g_per_cm3": 1.96, "median_gap_at_Γ_eV": {"r²SCAN+rVV10": 3.07, "rev-vdW-DF2": 2.79, "PBE0-D3(BJ)": 4.47, "r²SCAN": 3.1}}, "definitions": "A cell's path is the lowest that was found on which the gas can go on without end, in any one direction, through the periodic film. A window is a narrow place between two voids, and a top is a maximum of the energy along a path. The barrier to permeation is the highest top's energy minus the free gas's, and is negative where the whole path lies below that. The barrier to diffusion is that top's energy minus the cell's lowest site's, for a gas that has come to equilibrium among the sites. The gas has to stay whole, with no new covalent bond, though it may bind to a metal's ion, and H₂O, NH₃, HF and H₂ to any cation. Nothing here includes pinholes, cracks, grain boundaries, pores wider than a cell or transport after a reaction, any of which can carry far more in a real film. The potential searched the windows, dropping any hop in which the gas reacts, and it alone shows that a path joins up. DFT converged those of its tops that could be the highest, and their rivals, and then relaxed to both sides of the highest. A ring is a loop of the film's bonds at that top. The gas is followed in straight lines from the top to the minima on both sides, and may cross the smallest ring well before or after the top, which counts only if that ring is still whole. A larger ring is also named if one was found around the gas at the top. A top's lowest vibration is taken for the one along the path, and is left out. The gas's vibrations are harmonic, with the film held. One whose force constant is negative or under 0.05 eV/Å² is listed as soft, and is raised to that wherever it's used. The film's strain energy is that of its atoms as they stand, with the gas taken away, minus the relaxed film's. Two of the film's atoms count as bonded up to 0.33 Å beyond their covalent radii's sum, but not a metal to a metal, Si or Ge, nor two cations that only share an edge. A bond is listed as broken or made only if their distance also changes by more than 0.5 Å.", "cells_with_a_value": 5, "doubts": ["Some of these results are doubtful; see the notes after them."], "median_barrier_to_permeation_eV": {"r²SCAN+rVV10": 1.73, "rev-vdW-DF2": 1.9, "PBE0-D3(BJ)": 1.64, "r²SCAN": 2.09}, "methods_with_dispersion_agree_on_that": {"on_the_sign": true, "spread_eV": 0.26, "as_a_percent_of_r²SCAN+rVV10's": 15}, "median_barrier_to_diffusion_eV": {"r²SCAN+rVV10": 1.69, "rev-vdW-DF2": 1.69, "PBE0-D3(BJ)": 1.54, "r²SCAN": 1.67}, "r²SCAN+rVV10's_medians_with_the_gas's_zero-point_energy_eV": {"permeation": 1.76, "diffusion": 1.69}, "rough_permeability": {"about": "By transition-state theory at each cell's highest top alone: (kT/h) × (q_top/q_gas) × exp(−E/kT) × L²/(3V) ÷ RT. E is the barrier to permeation with no zero-point energy, L the path's repeat and V the cell's volume. q_top is the partition function of the gas's vibrations there, less the lowest, and q_gas the free ideal gas's in a unit volume, both from the bottoms of their wells. Every method takes r²SCAN+rVV10's vibrations. For a dilute gas, the flux through a film is this times the difference in pressure, divided by the thickness. It leaves out other paths and tops, tunnelling, the film's own motion and any change in the film on heating. It's therefore uncertain by a power of ten at best, and by many where the barrier is high, the film is cold or the cells differ.", "median_log10_of_mol_per_m_s_Pa": {"25 °C": {"r²SCAN+rVV10": -46.0, "rev-vdW-DF2": -48.9, "PBE0-D3(BJ)": -44.4, "r²SCAN": -52.0}, "200 °C": {"r²SCAN+rVV10": -34.9, "rev-vdW-DF2": -36.7, "PBE0-D3(BJ)": -33.9, "r²SCAN": -38.7}, "400 °C": {"r²SCAN+rVV10": -29.2, "rev-vdW-DF2": -30.5, "PBE0-D3(BJ)": -28.5, "r²SCAN": -31.9}}, "r²SCAN+rVV10's_in_each_cell": {"25 °C": [-53.2, -53.0, -30.7, -46.0, -35.2], "200 °C": [-39.5, -39.3, -25.2, -34.9, -28.2], "400 °C": [-32.5, -32.3, -22.4, -29.2, -24.5]}}, "by_cell": {"cell 1": {"search": "The potential tried 71 windows and relaxed 17 hops among 25 sites, in 24,266 force calls. The path repeats after 10.9 Å. DFT was run at 1 of its 3 tops, and at 1 of rival paths.", "highest_top": {"energy_above_the_free_gas_eV": {"r²SCAN+rVV10": 2.14, "rev-vdW-DF2": 2.28, "PBE0-D3(BJ)": 2.06, "r²SCAN": 2.52}, "r²SCAN+rVV10": {"it_is": "a converged saddle", "zero-point_energy_above_the_free_gas's_eV": 0.04, "gas's_wavenumbers_per_cm": [170, 210, 280, 300, 530, 580, 1330, 2390], "gas's_bonds_Å": [1.166, 1.172], "nearest_contacts_Å": "C···H 1.90, O···H 1.99, C···H 2.04, O···H 2.09, O···H 2.29, O···H 2.44", "gas's_Bader_charge": -0.09, "from_its_centre_to_the_untouched_film's_nearest_atom_Å": 1.19, "film's_largest_move_Å": "H 1.32", "film's_strain_energy_eV": 1.08, "film's_bonds_changed": "none", "gas's_atoms_from_its_centre_Å": "C -0.01 0.00 0.01; O 0.70 -0.92 0.20; O -0.69 0.92 -0.20", "film's_atoms_within_4_Å_of_that_centre": "H 0.26 -0.62 -1.77; H 1.79 0.87 0.41; H -0.90 0.76 1.87; C 2.13 1.56 -0.36; H -0.60 1.72 -2.02; H -2.69 -0.43 0.18; Si -0.38 -0.25 2.78; C -0.24 -0.95 -2.66; H -2.32 0.70 -1.79; C -0.64 -1.99 2.21; H 2.47 -0.69 -1.76; H 2.02 -0.01 2.46; Si -1.69 -2.65 0.85; H 0.06 2.42 2.31; Si 2.56 0.76 -2.06; C -3.04 -1.46 0.36; Si -1.97 -0.22 -2.88; C 1.35 0.21 3.30; H 3.15 1.75 0.01; Si -1.05 -2.63 -2.40; C -1.00 -3.54 -0.64; C -0.61 2.63 -2.61; Si 1.67 3.41 -0.27; H 1.41 1.28 3.50"}}, "barrier_to_diffusion_eV": {"r²SCAN+rVV10": 2.01, "rev-vdW-DF2": 2.01, "PBE0-D3(BJ)": 1.93, "r²SCAN": 2.03}, "the_step_across_that_top_in_r²SCAN+rVV10": {"gas's_move_Å": 7.0, "film's_largest_move_Å": 0.4, "smallest_ring_found_that_the_gas_passes_through": "Si₉C₉", "top_above_the_minima_on_its_two_sides,_at_the_relaxations'_settings_eV": [1.97, 1.94]}}, "cell 2": {"search": "The potential tried 71 windows and relaxed 42 hops among 43 sites, in 29,134 force calls. The path repeats after 11.3 Å. DFT was run at 2 of its 10 tops, and at 0 of rival paths.", "highest_top": {"energy_above_the_free_gas_eV": {"r²SCAN+rVV10": 2.14, "rev-vdW-DF2": 2.33, "PBE0-D3(BJ)": 2.02, "r²SCAN": 2.5}, "r²SCAN+rVV10": {"it_is": "a converged saddle", "zero-point_energy_above_the_free_gas's_eV": 0.05, "gas's_wavenumbers_per_cm": [90, 170, 250, 400, 550, 590, 1350, 2410], "gas's_bonds_Å": [1.166, 1.168], "nearest_contacts_Å": "O···H 1.92, O···H 1.96, O···H 2.01, O···H 2.05, O···H 2.15, C···H 2.18", "gas's_Bader_charge": -0.07, "from_its_centre_to_the_untouched_film's_nearest_atom_Å": 1.55, "film's_largest_move_Å": "H 0.58", "film's_strain_energy_eV": 1.0, "film's_bonds_changed": "none", "gas's_atoms_from_its_centre_Å": "C 0.00 -0.01 0.00; O 0.22 -0.67 0.93; O -0.23 0.67 -0.93", "film's_atoms_within_4_Å_of_that_centre": "H 1.99 -0.27 0.30; H -1.82 -0.57 0.99; H 1.53 1.45 0.53; H -0.85 1.03 1.94; C 2.34 0.75 0.36; H -1.25 -2.19 0.57; H 0.27 2.56 0.69; C -2.14 -1.58 0.71; H 1.33 -1.36 -2.06; H -1.95 0.68 -1.95; H 1.25 -2.32 1.19; H -0.92 -0.53 -3.09; Si -3.01 -1.34 -0.89; H 2.32 0.72 -2.43; H -2.29 2.35 1.11; C -2.97 0.34 -1.78; Si 3.20 0.82 -1.23; C 0.74 3.54 0.63; Si -1.57 1.04 3.23; H 2.23 0.48 3.00; C 2.18 -2.88 1.15; Si 3.24 0.78 1.94; H -1.61 -3.24 -1.53; Si 2.74 -1.85 -2.14"}}, "barrier_to_diffusion_eV": {"r²SCAN+rVV10": 1.69, "rev-vdW-DF2": 1.69, "PBE0-D3(BJ)": 1.54, "r²SCAN": 1.67}, "the_step_across_that_top_in_r²SCAN+rVV10": {"gas's_move_Å": 2.5, "film's_largest_move_Å": 0.6, "smallest_ring_found_that_the_gas_passes_through": "our search found none, but can miss a large one", "top_above_the_minima_on_its_two_sides,_at_the_relaxations'_settings_eV": [1.69, 0.29]}}, "cell 3": {"search": "The potential tried 71 windows and relaxed 18 hops among 17 sites, in 21,390 force calls. The path repeats after 11.3 Å. DFT was run at 1 of its 4 tops, and at 1 of rival paths.", "highest_top": {"energy_above_the_free_gas_eV": {"r²SCAN+rVV10": 0.82, "rev-vdW-DF2": 1.03, "PBE0-D3(BJ)": 0.78, "r²SCAN": 1.15}, "r²SCAN+rVV10": {"it_is": "a converged saddle", "zero-point_energy_above_the_free_gas's_eV": 0.04, "gas's_wavenumbers_per_cm": [150, 160, 220, 270, 520, 610, 1340, 2400], "gas's_bonds_Å": [1.169, 1.169], "nearest_contacts_Å": "C···H 2.00, O···H 2.08, C···H 2.25, O···H 2.26, O···H 2.33, O···H 2.35", "gas's_Bader_charge": -0.08, "from_its_centre_to_the_untouched_film's_nearest_atom_Å": 1.48, "film's_largest_move_Å": "H 0.99", "film's_strain_energy_eV": 0.44, "film's_bonds_changed": "none", "gas's_atoms_from_its_centre_Å": "C 0.01 -0.03 0.01; O -0.53 0.08 1.04; O 0.53 -0.06 -1.04", "film's_atoms_within_4_Å_of_that_centre": "H 0.22 -1.94 0.55; H 1.73 1.26 0.68; H -2.33 0.62 -0.51; H 0.28 2.19 1.11; C 1.21 2.22 0.58; H 1.01 2.38 -0.48; H -2.25 -1.09 1.14; H -1.66 1.27 -2.03; C -2.39 0.57 -1.60; H -0.72 -1.57 -2.42; H 1.45 -2.16 -1.55; H 2.64 -0.02 -2.00; H 0.52 1.46 2.95; Si 0.79 -3.28 0.35; Si -2.13 -1.11 -2.43; H -1.88 1.46 2.49; H -1.27 3.33 0.38; C -2.63 -2.10 1.34; C 2.07 -2.90 -1.00; H 2.60 0.40 2.83; H -2.12 -2.46 2.24; H 3.65 -1.37 0.71; H -3.38 0.93 -1.88"}}, "barrier_to_diffusion_eV": {"r²SCAN+rVV10": 1.21, "rev-vdW-DF2": 1.31, "PBE0-D3(BJ)": 1.09, "r²SCAN": 1.19}, "the_step_across_that_top_in_r²SCAN+rVV10": {"gas's_move_Å": 7.7, "film's_largest_move_Å": 0.8, "smallest_ring_found_that_the_gas_passes_through": "Si₁₃C₁₃", "top_above_the_minima_on_its_two_sides,_at_the_relaxations'_settings_eV": [1.21, 0.8]}}, "cell 4": {"search": "The potential tried 73 windows and relaxed 41 hops among 15 sites, in 34,459 force calls. The path repeats after 11.3 Å. DFT was run at 1 of its 3 tops, and at 8 of rival paths. It found a dip beside the highest, and so searched on beyond that.", "highest_top": {"energy_above_the_free_gas_eV": {"r²SCAN+rVV10": 1.73, "rev-vdW-DF2": 1.9, "PBE0-D3(BJ)": 1.64, "r²SCAN": 2.09}, "r²SCAN+rVV10": {"it_is": "a converged saddle", "zero-point_energy_above_the_free_gas's_eV": 0.04, "gas's_wavenumbers_per_cm": [120, 170, 270, 320, 510, 560, 1340, 2390], "gas's_bonds_Å": [1.168, 1.169], "nearest_contacts_Å": "O···H 2.07, O···H 2.08, O···H 2.12, C···H 2.22, O···H 2.24, C···H 2.30", "gas's_Bader_charge": -0.09, "from_its_centre_to_the_untouched_film's_nearest_atom_Å": 1.45, "film's_largest_move_Å": "H 1.73", "film's_strain_energy_eV": 0.88, "film's_bonds_changed": "none", "gas's_atoms_from_its_centre_Å": "C -0.01 0.01 0.00; O 0.74 0.43 0.80; O -0.73 -0.44 -0.80", "film's_atoms_within_4_Å_of_that_centre": "H 0.23 2.09 -0.42; H 0.25 1.03 -1.89; H 1.06 -1.90 0.40; H -1.76 0.88 1.21; H 1.34 -1.29 -1.58; C 0.06 2.02 -1.49; Si -0.14 -2.69 0.78; C -1.81 -1.93 1.19; Si -2.00 -0.29 2.10; H -1.00 2.24 -1.66; H 2.17 -0.22 2.15; H 1.90 0.62 -2.70; H -1.77 -1.81 -2.23; C 1.69 -2.16 -2.15; H -0.71 3.19 1.34; H 2.86 2.00 -0.92; C -0.88 -0.29 3.59; H -3.63 -0.83 -0.43; H 1.98 3.15 0.53; H -0.61 -1.43 -3.49; C 2.22 -0.89 3.01; Si 0.57 -1.61 3.47; C -1.13 -2.25 -2.99; H 2.56 1.60 2.54; Si -3.37 -2.13 0.21"}}, "barrier_to_diffusion_eV": {"r²SCAN+rVV10": 2.17, "rev-vdW-DF2": 2.3, "PBE0-D3(BJ)": 2.03, "r²SCAN": 2.2}, "the_step_across_that_top_in_r²SCAN+rVV10": {"gas's_move_Å": 1.2, "film's_largest_move_Å": 2.0, "top_above_the_minima_on_its_two_sides,_at_the_relaxations'_settings_eV": [0.07, 0.19]}}, "cell 5": {"search": "The potential tried 71 windows and relaxed 32 hops among 19 sites, in 24,991 force calls. The path repeats after 11.1 Å. DFT was run at 4 of its 9 tops, and at 0 of rival paths.", "highest_top": {"energy_above_the_free_gas_eV": {"r²SCAN+rVV10": 1.08, "rev-vdW-DF2": 1.28, "PBE0-D3(BJ)": 1.04, "r²SCAN": 1.44}, "r²SCAN+rVV10": {"it_is": "a converged saddle", "zero-point_energy_above_the_free_gas's_eV": 0.04, "gas's_wavenumbers_per_cm": [150, 200, 240, 290, 540, 580, 1350, 2400], "gas's_bonds_Å": [1.167, 1.169], "nearest_contacts_Å": "O···H 2.02, C···H 2.12, O···H 2.13, O···H 2.15, O···H 2.34, O···H 2.34", "gas's_Bader_charge": -0.09, "from_its_centre_to_the_untouched_film's_nearest_atom_Å": 1.73, "film's_largest_move_Å": "H 1.02", "film's_strain_energy_eV": 0.52, "film's_bonds_changed": "none", "gas's_atoms_from_its_centre_Å": "C 0.01 0.00 -0.02; O -0.59 0.87 -0.50; O 0.58 -0.87 0.51", "film's_atoms_within_4_Å_of_that_centre": "H -1.35 -1.30 0.88; H 0.96 -0.34 -1.89; H 0.10 2.27 0.95; C -2.16 -1.58 0.22; H -0.45 1.34 2.38; H 1.71 0.93 1.98; H -1.10 -1.01 -2.34; Si 2.25 0.38 -1.83; H 2.85 -1.04 -0.03; C 3.06 0.01 -0.22; H -2.93 0.98 -0.62; H 0.93 2.39 -1.90; H 1.02 -2.04 2.27; Si -1.99 -1.97 -1.65; C 0.53 3.21 0.64; H -0.22 0.33 -3.34; C 1.99 2.23 -1.68; Si 3.06 0.83 1.40; Si -3.50 -0.35 -0.29; H -0.08 3.56 -0.21; C -0.03 1.40 3.38; Si 2.25 3.13 -0.10; H 2.37 -3.03 -0.31; H -0.68 2.04 -3.23; H -1.37 -2.24 2.90; C 1.44 -1.72 3.22"}}, "barrier_to_diffusion_eV": {"r²SCAN+rVV10": 1.31, "rev-vdW-DF2": 1.38, "PBE0-D3(BJ)": 1.22, "r²SCAN": 1.31}, "the_step_across_that_top_in_r²SCAN+rVV10": {"gas's_move_Å": 2.5, "film's_largest_move_Å": 0.4, "smallest_ring_found_that_the_gas_passes_through": "our search found none, but can miss a large one", "top_above_the_minima_on_its_two_sides,_at_the_relaxations'_settings_eV": [0.38, 0.23]}}}, "notes_on_the_results": {"doubts": ["The gas broke up or bonded to the film in 54 of the learned potential's 1090 relaxations to a site. Those runs are left out. Many starts force it into tight places, so that share isn't a likelihood. Such a reaction could hold it more tightly, or carry it through in another form. A path also has to go round any hop in which it reacts, which can make the barrier far higher.", "In r²SCAN+rVV10 the gas stops in a dip beside cell 4's highest top, and the top beyond that dip wasn't found, so the value is only a lower bound for that path."]}, "run_times": ["r²SCAN+rVV10 relaxation and vibrations of the free gas, in VASP (3 atoms): 608 s on 16 vCPUs (Intel Xeon).", "single points in r²SCAN+rVV10, then rev-vdW-DF2, then r²SCAN, then PBE0-D3(BJ), in VASP, 16 runs (3 to 147 atoms): 222 to 1,571 s each on 16 vCPUs (AMD EPYC, Intel Xeon).", "r²SCAN+rVV10 relaxation of the film alone, in VASP, 9 runs (144 atoms): 176 to 470 s each on 16 vCPUs (AMD EPYC, Intel Xeon).", "the search for sites and paths with the learned potential PET-MAD-S 1.6, 5 runs (147 atoms): 3,010 to 7,782 s each on 16 vCPUs (AMD EPYC, Intel Xeon).", "r²SCAN+rVV10 relaxation of the gas at a site, in VASP, 13 runs (147 atoms): 188 to 1,643 s each on 16 vCPUs (AMD EPYC, Intel Xeon).", "r²SCAN+rVV10 search for the saddle at a top, in VASP, 20 runs (147 atoms): 283 to 2,191 s each on 16 vCPUs (AMD EPYC, Intel Xeon).", "r²SCAN+rVV10 relaxations from both sides of the highest top, in VASP, 5 runs (147 atoms): 736 to 1,991 s each on 16 vCPUs (AMD EPYC, Intel Xeon).", "single points in r²SCAN+rVV10, in VASP, 10 runs (144 atoms): 156 to 343 s each on 16 vCPUs (AMD EPYC, Intel Xeon).", "r²SCAN+rVV10 vibrations of the gas in the held film, in VASP, 10 runs (147 atoms): 887 to 1,427 s each on 16 vCPUs (AMD EPYC, Intel Xeon)."]}